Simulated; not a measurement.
{"material": "amorphous Al₅₈B₂₃Si₁₉ oxide", "nominal_atomic_percent": {"Al": 22.35, "B": 8.86, "O": 61.46, "Si": 7.32}, "how_its_cells_were_made": "The learned potential PET-MAD-S 1.6 cooled 6 melts of about 101 atoms (starting temperature 3600 to 4000 K) at 100 to 110 K/ps, with its pressure corrected to DFT's, to 45% of their starting temperature, and then to 300 K in a few ps. VASP, in r²SCAN+rVV10 without spin, then relaxed each glass's atoms and volume at 0 K. Springs kept the hot anions from pairing. So fast a quench leaves more disorder than a real glass has, and the composition may really crystallise or unmix.", "cells": 6, "density": {"method": "The volume that VASP's r²SCAN+rVV10 gave after the learned potential's quench.", "known_error": "It was 4% from the measured density (root mean square) in 45 oxide glasses and dense films.", "g_per_cm3": 2.65}, "thermal_conductivity": {"method": "Calculated by the harmonic theory of Allen and Feldman, in r²SCAN+rVV10 without spin, by our plane-wave PAW DFT code. That relaxed each cell's atoms again at its volume, to 0.003 eV/Å, and found its force constants by perturbation theory, at 500 eV and Γ. They were interpolated to 4×4×4 wavevectors, with the long-ranged forces of the Born charges. A mode's diffusivity sums its couplings to the others by the heat flux, and we gave that sum's delta function a Gaussian's standard deviation of 1.5 to 1.7 meV, which is four spacings of the lower half of the modes. The modes have Bose–Einstein statistics, and the structure is frozen at every temperature. Anharmonicity, the long free paths of sound waves, any electrons' heat and a film's interfaces are left out.", "known_error": "It usually reads low, and it failed its check on films. For about 55 bulk oxide glasses at room temperature, it gave a median 0.8 of the measured value, and 0.65 to 1.1 for eight in ten. About a quarter of those were measured as diffusivities, which we multiplied by our own heat capacities. For 19 oxide and nitride films the median was 0.8 too, but that range was 0.5 to 1.6, and it predicted the changes between one laboratory's films no better than assuming none. In–Zn and In–Ga–Zn oxides read 0.45 to 0.75, and no oxide of Hf or Zr could be checked. Other temperatures are nearly unchecked, and the cold values can be much lower still, as Si₃N₄'s was at 100 K.", "numerical_tests": "In tests on three to fourteen oxide cells each, other k-points, a higher cutoff or HSE06 moved the value at 300 K by under 2%. Twice the atoms moved Al₂O₃'s by 2%, and SiO₂'s by −1 ± 8%. VASP's force constants, with our own sum, agreed within 3% in two cells.", "at_300_k_w_per_m_k": 1.03, "its_standard_error_over_the_cells": 0.03, "by_cell_at_300_k_w_per_m_k": {"1": 1.15, "2": 0.916, "3": 1.01, "4": 1.01, "5": 1.07, "6": 1.03}, "thermal_diffusivity_at_300_k_mm2_per_s": 0.488, "by_temperature_w_per_m_k": {"100 K": 0.451, "150 K": 0.667, "200 K": 0.827, "250 K": 0.944, "300 K": 1.03, "400 K": 1.15, "500 K": 1.21, "600 K": 1.26}}, "minimum_thermal_conductivity": {"method": "Cahill and Pohl's formula, for comparison, with the speeds of sound from Voigt's averages of VASP's r²SCAN+rVV10 elastic constants. For those a learned potential proposed how the ions follow a strain.", "known_error": "For about 75 oxides and nitrides, the value at 300 K was a median 1.0 times the measured one, and 0.7 to 1.6 for eight in ten. Such cells' Young's moduli average about a fifth under the measured ones, so the speeds are probably a tenth low.", "longitudinal_and_transverse_speeds_km_per_s": [6.7, 3.78], "at_300_k_w_per_m_k": 1.2, "at_high_temperature_w_per_m_k": 1.5}, "thermodynamics": {"method": "Our harmonic sums over the same r²SCAN+rVV10 modes of our DFT code, at constant volume.", "known_error": "They weren't checked against measurements. They leave out anharmonicity, expansion, the glass transition and the configurational entropy.", "heat_capacity_j_per_g_k": {"100 K": 0.259, "150 K": 0.426, "200 K": 0.572, "250 K": 0.695, "300 K": 0.796, "400 K": 0.945, "500 K": 1.04, "600 K": 1.11}, "vibrational_entropy_at_300_k_j_per_k_and_mole_of_atoms": 13.4, "zero_point_energy_mev_per_atom": 103.0}, "vibrations": {"method": "Our sums over the same harmonic r²SCAN+rVV10 modes and Allen–Feldman diffusivities of our DFT code, with the cells pooled. A participation ratio is 1 where all atoms share a mode's energy equally.", "known_error": "They weren't checked against measurements. In four cells of various glasses, VASP's wavenumbers agreed within about 5 cm⁻¹ (root mean square). So small a cell describes the lowest band poorly, and overstates a localised mode's participation ratio.", "columns": ["per cent of the modes", "their mean diffusivity in mm²/s", "per cent of the conductivity at 300 K", "their mean participation ratio at Γ", "per cent of the infrared intensity at Γ, by the Born charges of every cell"], "by_wavenumber_per_cm": {"0 to 100": [4.1, 0.931, 12.7, 0.38, 0.3], "100 to 200": [11.4, 0.66, 24.5, 0.46, 1.1], "200 to 300": [12.9, 0.56, 21.8, 0.45, 2.7], "300 to 400": [12.6, 0.473, 16.2, 0.45, 5.6], "400 to 500": [10.3, 0.402, 9.8, 0.44, 7.7], "500 to 600": [9.0, 0.345, 6.2, 0.38, 8.9], "600 to 700": [9.8, 0.283, 4.4, 0.33, 11.6], "700 to 800": [7.8, 0.237, 2.4, 0.29, 10.6], "800 to 900": [5.2, 0.185, 1.0, 0.18, 8.5], "900 to 1000": [4.0, 0.099, 0.3, 0.1, 5.8], "1000 to 1100": [4.7, 0.106, 0.3, 0.1, 9.6], "1100 to 1200": [3.1, 0.148, 0.2, 0.08, 8.3], "1200 to 1300": [1.6, 0.134, 0.1, 0.06, 5.3], "1300 to 1400": [0.9, 0.065, 0.0, 0.05, 3.0], "1400 to 1500": [1.6, 0.115, 0.0, 0.04, 7.3], "1500 to 1600": [0.8, 0.102, 0.0, 0.04, 2.8], "1600 to 1700": [0.2, 0.048, 0.0, 0.02, 0.9]}}, "dielectric_response": {"method": "Perturbation theory in r²SCAN+rVV10 by our DFT code, on a shifted 2×2×2 mesh, with the ions' part from the harmonic modes at Γ. One soft mode can dominate that part in a cell, so these are medians over every cell.", "known_error": "These weren't themselves checked against measurements. In 356 oxide cells both constants were a median 2% above those of a method in VASP, whose static constant erred by about 25% against measured oxides. That one was 1.6 to 1.8 times too high for five of nine films with much La or Zr, and only 0.4 to 0.6 of the four highest measured constants, those of Nb₂O₅, SrTa₂O₆, LaLuO₃ and a bismuth borate.", "electronic_dielectric_constant": 2.5, "static_dielectric_constant": 6.15, "mean_born_charges_e": {"Al": 2.75, "B": 2.17, "O": -1.69, "Si": 3.18}}, "run_times": ["r²SCAN+rVV10 relaxation, perturbation theory with a field and Allen–Feldman sums in our DFT code, 6 runs (96 to 104 atoms): 343 to 401 s each on 16 vCPUs (AMD EPYC)."]}